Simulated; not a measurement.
{"formula": "Cs2CdSn3Se8", "space_group": "P2_12_12_1", "property": "relaxed structure and formation energy", "method": {"name": "r²SCAN+rVV10", "program": "dft", "known_error": "On compounds with a large volume per atom in our tests, it missed measured formation enthalpies by 0.06 eV per atom and volumes by 1.7% on average. Its competing phases and elements may have used any of our builds. Put on one zero, their energies agreed within 0.13 meV per atom in nine of ten, but about one magnetic run in fifty ended in another state."}, "notes": ["A learned potential took the relaxation's first steps, and DFT finished it. No distortion of lower symmetry was looked for, except any that an order of spins or orbitals brings, so the crystal may be unstable against one.", "The values with spin–orbit coupling rest on a further run, with no atom moved. All the others leave it out.", "The hull is built from a list of measured and predicted phases of these elements, in the same method. Most of those were relaxed by a learned potential and then loosely by DFT, which in a few left the potential's cell as it was.", "A label such as Cs1 counts that element's sites, in the structure's order.", "The formation energy is relative to bcc Cs, hcp Cd, grey Sn and trigonal Se.", "Our list of phases has no other structure of this formula, so none was compared.", "The gap in r²SCAN+rVV10 is typically 20 to 30% too narrow, by our tests."], "values": {"formation_energy_eV_per_atom": -0.79, "energy_above_hull_meV_per_atom": 0, "cohesive_energy_eV_per_atom": 3.28, "band_gap_eV": 1.53, "gap_is_direct": true, "least_direct_gap_eV": 1.53, "density_g_per_cm3": 4.85, "volume_Å3_per_atom": 33.43, "magnetic_order": "none", "formation_energy_with_spin_orbit_eV_per_atom": -0.788, "band_gap_with_spin_orbit_eV": 1.45, "least_direct_gap_with_spin_orbit_eV": 1.45, "dimensions_of_bonding": 3, "is_polar": false, "nearest_neighbours_Å": {"Sn–Se": 2.48, "Cd–Se": 2.64, "Cs–Se": 3.65}, "neighbours": {"Cs1": "11 Se at 3.65 to 4.50 Å, 1 Cs at 4.35 Å, 4 Sn at 4.42 to 4.70 Å and 2 Cd at 4.48 and 4.61 Å [1 more Se at 5.18 Å]", "Cs2": "9 Se at 3.69 to 4.09 Å", "Cd": "4 Se (2 at 2.64 and 2 at 2.66 Å) [CdSe₄ tetrahedron, angles 97 to 118°]", "Sn1, Sn2 and Sn3": "4 Se at 2.48 to 2.60 Å [SnSe₄ tetrahedron, angles 96 to 118°]", "Se1, Se2 and Se6": "2 Sn at 2.55 to 2.60 Å (83 to 100° apart) and 3 Cs at 3.69 to 4.42 Å", "Se3": "1 Sn at 2.48 Å, 1 Cd at 2.66 Å (Sn–Se–Cd 95°) and 3 Cs (1 at 3.78, 1 at 3.86 and 1 at 4.50 Å)", "Se4": "1 Sn at 2.49 Å, 1 Cd at 2.66 Å (Sn–Se–Cd 96°) and 3 Cs (1 at 3.86, 1 at 4.02 and 1 at 4.13 Å)", "Se5": "1 Sn at 2.48 Å, 1 Cd at 2.64 Å (Sn–Se–Cd 105°) and 1 Cs at 3.72 Å", "Se7": "1 Sn at 2.49 Å, 1 Cd at 2.64 Å (Sn–Se–Cd 99°) and 2 Cs at 3.65 and 3.71 Å", "Se8": "2 Sn at 2.57 and 2.58 Å (84° apart) and 2 Cs at 3.91 and 4.14 Å"}, "shortest_distances_of_other_pairs_Å": {"Sn–Sn": 3.43, "Cd–Sn": 3.81}, "lowest_mixture_of_other_formulas": [{"formula": "Cs2Sn2Se5", "space_group": "C2/c", "share_of_atoms": 0.643, "formation_energy_eV_per_atom": -0.895, "structure_is_by_analogy": true}, {"formula": "SnSe2", "space_group": "P-3m1", "share_of_atoms": 0.214, "formation_energy_eV_per_atom": -0.443, "structure_is_from": "the Materials Project"}, {"formula": "CdSe", "space_group": "P6_3mc", "share_of_atoms": 0.143, "formation_energy_eV_per_atom": -0.726, "structure_is_from": "the Materials Project"}], "energy_above_that_mixture_meV_per_atom": -16}, "measured": ["Measured at an unlisted temperature: a = 7.934 Å, b = 12.734 Å and c = 18.539 Å (Morris et al., Chemistry of Materials, 2013; COD 4001813). The relaxed volume is the same. In the measured cell, the relaxed fractional coordinates put every atom within 0.07 Å of its measured place.", "Measured: band gap 2.16 eV (orthorhombic).", "Measured: density 4.845 g/cm³ (orthorhombic, calculated from X-ray cell).", "Measured: density 4.845 g/cm³ (orthorhombic, X-ray).", "Measured: volume 33.44 Å³/atom (293 K, diffraction)."], "structure": {"cell": {"a": 7.962, "b": 12.67, "c": 18.559}, "sites": [["Cs", "4a", 0.2442, 0.1844, 0.1565], ["Cs", "4a", 0.249, 0.8787, 0.0499], ["Cd", "4a", 0.0169, 0.9978, 0.3461], ["Sn", "4a", 0.0077, 0.479, 0.6535], ["Sn", "4a", 0.2341, 0.4258, 0.9847], ["Sn", "4a", 0.2393, 0.4433, 0.3231], ["Se", "4a", 0.0088, 0.1163, 0.9499], ["Se", "4a", 0.0151, 0.107, 0.7376], ["Se", "4a", 0.0253, 0.8751, 0.2298], ["Se", "4a", 0.0337, 0.8682, 0.4587], ["Se", "4a", 0.2358, 0.6323, 0.1588], ["Se", "4a", 0.2352, 0.6239, 0.9542], ["Se", "4a", 0.2411, 0.8596, 0.8506], ["Se", "4a", 0.2411, 0.6418, 0.3546]], "relaxed_in": "r²SCAN+rVV10", "before_relaxation": {"source": "a measured one from the Crystallography Open Database", "space_group": "P2_12_12_1", "cell": {"a": 7.934, "b": 12.734, "c": 18.539}, "sites": [["Cs", "4a", 0.2448, 0.1832, 0.1571], ["Cs", "4a", 0.2498, 0.8736, 0.0512], ["Cd", "4a", 0.0209, 0.9972, 0.3468], ["Sn", "4a", 0.01, 0.4796, 0.6529], ["Sn", "4a", 0.2336, 0.427, 0.9847], ["Sn", "4a", 0.2373, 0.4468, 0.3217], ["Se", "4a", 0.0069, 0.115, 0.9499], ["Se", "4a", 0.0128, 0.1049, 0.7381], ["Se", "4a", 0.0255, 0.8781, 0.2302], ["Se", "4a", 0.0344, 0.8698, 0.4599], ["Se", "4a", 0.2333, 0.6292, 0.1587], ["Se", "4a", 0.2357, 0.6217, 0.9516], ["Se", "4a", 0.2375, 0.8613, 0.8516], ["Se", "4a", 0.241, 0.6423, 0.3559]]}}, "notes_on_the_results": {"notes": ["Through its 4 Se, Cd shares corners with 4 Sn. Through its 4 Se, Sn1 shares corners with 2 Cd and 2 Sn (Sn–Se–Sn 97 to 100°). Through their 4 Se, Sn2 and Sn3 each share an edge with 1 Sn, and corners with 1 Cd and 1 Sn (Sn–Se–Sn 97 to 100°). That count leaves out Cs.", "The relaxed crystal is itself among the listed phases, one from the Materials Project, and the Materials Project or the COD lists a sample in its space group.", "No moments survive from a start with parallel spins.", "The band gap is direct, at Γ."]}, "run_times": {"relaxation_and_ground_state": ["The learned potential PET-MAD, first guess at the structure, which DFT may not use (56 atoms): 19 s on 4 vCPUs (AMD EPYC).", "r²SCAN+rVV10 single point, 3 runs (56 atoms): from 37 s (4 k-points) to 2.0 min (6 k-points, spin-polarised) on 16 vCPUs, summing to 4.6 min.", "r²SCAN+rVV10 relaxation (56 atoms, 6 k-points, 6 steps): 2.8 min on 16 vCPUs (Intel Xeon).", "r²SCAN+rVV10 single point with band energies, 3 runs (56 atoms, 6 k-points): from 77 s (bands at 8 k-points) to 2.1 min (bands at 27 k-points) on 16 vCPUs, summing to 4.7 min.", "r²SCAN+rVV10+SOC single point with band energies (56 atoms, 4 k-points, bands at 12 k-points): 7.3 min on 16 vCPUs (Intel Xeon).", "Together these used 5.2 vCPU-hours."]}}